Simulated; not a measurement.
{"formula": "Rb3Re2O8", "space_group": "R-3m", "property": "relaxed structure and formation energy", "method": {"name": "r²SCAN", "program": "dft", "known_error": "On oxides and halides in our tests, it missed measured formation enthalpies by 0.07 eV per atom and volumes by 1% on average. Its competing phases and elements may have used any of our builds. Put on one zero, their energies agreed within 0.13 meV per atom in nine of ten, but about one magnetic run in fifty ended in another state."}, "notes": ["A learned potential took the relaxation's first steps, and DFT finished it. No distortion of lower symmetry was looked for, except any that an order of spins or orbitals brings, so the crystal may be unstable against one.", "The values with spin–orbit coupling rest on a further run, with no atom moved and the spins started along c. All the others leave it out.", "The hull is built from a list of measured and predicted phases of these elements, in the same method. Most of those were relaxed by a learned potential and then loosely by DFT, which in a few left the potential's cell as it was.", "In our tests the cohesive energies of 22 transition metals missed by 0.4 eV per atom on average, and a compound carries its elements' errors in proportion.", "The states at the Fermi level are averaged over about 0.1 eV.", "A label such as Rb1 counts that element's sites, in the structure's order.", "The formation energy is relative to bcc Rb, hcp Re and O₂ molecules.", "Our list of phases has no other structure of this formula, so none was compared.", "Without a U, r²SCAN can turn an insulating oxide or halide with moments into a metal.", "r²SCAN can give a metal moments that are too large, or that the real one lacks, and can choose the wrong order."], "caution": "Some of these results are doubtful; see the notes after them.", "structure": {"cell": {"a": 6.18, "c": 22.248}, "sites": [["Rb", "3a", 0, 0, 0], ["Rb", "6c", 0, 0, 0.1989], ["Re", "6c", 0, 0, 0.4052], ["O", "6c", 0, 0, 0.3265], ["O", "18h", 0.1542, 0.8458, 0.5677]], "relaxed_in": "r²SCAN", "before_relaxation": {"source": "a calculated one from the Alexandria database", "space_group": "R-3m", "cell": {"a": 6.369, "c": 22.52}, "sites": [["Rb", "3a", 0, 0, 0], ["Rb", "6c", 0, 0, 0.1989], ["Re", "6c", 0, 0, 0.405], ["O", "6c", 0, 0, 0.3262], ["O", "18h", 0.1522, 0.8478, 0.5682]]}}, "values": {"formation_energy_eV_per_atom": -1.984, "energy_above_hull_meV_per_atom": 12, "cohesive_energy_eV_per_atom": 5.07, "band_gap_eV": 0.0, "states_at_fermi_level_per_eV_per_atom": 0.54, "unenhanced_sommerfeld_coefficient_mJ_per_K2_per_mol_of_atoms": 1.28, "density_g_per_cm3": 5.12, "volume_Å3_per_atom": 18.87, "magnetic_order": "ferromagnetic", "kind_of_order_is_decided_in_this_method": false, "net_moment_μB_per_formula_unit": 1.0, "formation_energy_with_spin_orbit_eV_per_atom": -1.975, "band_gap_with_spin_orbit_eV": 0.0, "states_at_fermi_level_with_spin_orbit_per_eV_per_atom": 0.55, "dimensions_of_bonding": 3, "is_polar": false, "nearest_neighbours_Å": {"Re–O": 1.75, "Rb–O": 2.84}, "neighbours": {"Rb1": "12 O (6 at 2.92 and 6 at 3.57 Å)", "Rb2": "10 O (1 at 2.84, 3 at 2.94 and 6 at 3.19 Å)", "Re": "4 O (1 at 1.75 and 3 at 1.76 Å) [ReO₄ tetrahedron]", "O1": "1 Re at 1.75 Å and 4 Rb (1 at 2.84 and 3 at 3.57 Å)", "O2": "1 Re at 1.76 Å and 4 Rb (1 at 2.92, 1 at 2.94 and 2 at 3.19 Å)"}, "shortest_distances_of_other_pairs_Å": {"Rb–Re": 3.83, "Rb–Rb": 3.84}, "lowest_mixture_of_other_formulas": [{"formula": "Rb4Re2O9", "space_group": "C2/c", "share_of_atoms": 0.659, "formation_energy_eV_per_atom": -2.002, "structure_is_by_analogy": true}, {"formula": "RbReO4", "space_group": "I4_1/a", "share_of_atoms": 0.33, "formation_energy_eV_per_atom": -2.05, "structure_is_from": "the Materials Project"}, {"formula": "Re", "share_of_atoms": 0.011}], "energy_above_that_mixture_meV_per_atom": 12}, "notes_on_the_results": {"notes": ["The relaxed crystal is itself among the listed phases, one from Alexandria.", "The magnetic order is undecided, since the lowest states are too close to rank with confidence.", "A distortion to a lower symmetry shifts atoms by up to 0.05 Å, which is averaged out in the structure that is given."]}, "run_times": {"relaxation_and_ground_state": ["The learned potential PET-MAD, first guess at the structure, which DFT may not use (13 atoms): 11 s on 4 vCPUs (Intel Xeon).", "r²SCAN single point, 5 runs (13 atoms): from 10 s (128 k-points, light settings) to 26 s (128 k-points, spin-polarised, light settings) on 4 vCPUs (Intel Xeon), summing to 84 s.", "r²SCAN single point, 23 runs (spin-polarised): from 4 s (13 atoms, 108 k-points, light settings) to 98 s (52 atoms, 64 k-points, light settings) on 16 vCPUs, summing to 7.6 min.", "r²SCAN relaxation, 3 runs (13 atoms, spin-polarised): from 19 s (196 k-points, 6 steps) to 41 s (144 k-points, 9 steps) on 16 vCPUs (Intel Xeon), summing to 1.7 min.", "r²SCAN single point with band energies, 2 runs (13 atoms, 384 k-points, spin-polarised): 9 s (bands at 11 k-points) and 15 s (bands at 239 k-points) on 16 vCPUs (AMD EPYC).", "r²SCAN single point with density of states (13 atoms, 84 k-points, 672-point k-mesh for the density of states, spin-polarised): 20 s on 16 vCPUs (Intel Xeon).", "r²SCAN+SOC single point with density of states (13 atoms, 84 k-points, 672-point k-mesh for the density of states): 26 s on 16 vCPUs (AMD EPYC).", "Together these used 2.9 vCPU-hours."]}}